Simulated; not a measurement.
{"formula": "Pd5CuZn6", "space_group": "Cmmm", "property": "Bader charges", "method": {"name": "r²SCAN, with Bader's analysis of the density", "program": "our DFT code", "known_error": "In our tests on over 100 crystals, our DFT code's and VASP's mean charges of an element differed by 0.01 e in the median, and by about 0.3 e at most, in perchlorates, where our DFT code's match a calculation with all the electrons."}, "notes": ["Sites are numbered by element in the order of the structure's list, and are given only where an element's atoms differ by 0.05 e or more.", "A Bader charge is not an oxidation state: in a salt it's usually smaller, and in an alloy it also counts how the atoms share the space.", "Our own script averages the atoms' charges, and gives any maximum of the density on a bond between two like atoms of a non-metal or metalloid to those atoms.", "Electrons between the atoms, as in an electride, count as an atom's unless the density has a maximum there."], "caution": "The crystal's structure or ground state is in some doubt; see the notes after the results.", "structure": {"cell": {"a": 3.984, "b": 11.962, "c": 6.921}, "sites": [["Pd", "2a", 0, 0, 0], ["Pd", "4i", 0, 0.3334, 0], ["Pd", "4j", 0, 0.3391, 0.5], ["Cu", "2d", 0, 0, 0.5], ["Zn", "4l", 0, 0.5, 0.2486], ["Zn", "8n", 0, 0.1666, 0.2515]], "relaxed_in": "r²SCAN", "starting_structure": "a calculated one from the Alexandria database"}, "values": {"mean_charges_e": {"Pd": -0.5, "Cu": -0.01, "Zn": 0.42}, "charges_of_unlike_sites_e": {"Pd1": -0.49, "Pd2": -0.46, "Pd3": -0.54}, "mean_basin_volumes_Å3": {"Pd": 16.7, "Cu": 12.7, "Zn": 11.5}}, "ground_state": {"method": "r²SCAN", "program": "our DFT code", "energy_above_hull_meV_per_atom": 14, "magnetic_order": "none"}, "notes_on_the_results": {"notes": ["The remaining notes are on the crystal's structure and ground state.", "The crystal's relaxation moved far from the starting structure."]}, "run_times": {"this_property": ["Our DFT code, r²SCAN single point with Bader charges (12 atoms, 540 k-points): 48 s on 4 vCPUs (AMD EPYC)."]}}